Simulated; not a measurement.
{"formula": "Pt4Cu", "space_group": "R-3m", "property": "Bader charges", "method": {"name": "r²SCAN, with Bader's analysis of the density", "program": "our DFT code", "known_error": "In our tests on over 100 crystals, our DFT code's and VASP's mean charges of an element differed by 0.01 e in the median, and by about 0.3 e at most, in perchlorates, where our DFT code's match a calculation with all the electrons."}, "notes": ["Sites are numbered by element in the order of the structure's list, and are given only where an element's atoms differ by 0.05 e or more.", "A Bader charge is not an oxidation state: in a salt it's usually smaller, and in an alloy it also counts how the atoms share the space.", "Our own script averages the atoms' charges, and gives any maximum of the density on a bond between two like atoms of a non-metal or metalloid to those atoms.", "Electrons between the atoms, as in an electride, count as an atom's unless the density has a maximum there.", "The values leave out spin–orbit coupling."], "structure": {"cell": {"a": 2.743, "c": 33.706}, "sites": [["Pt", "6c", 0, 0, 0.2014], ["Pt", "6c", 0, 0, 0.3953], ["Cu", "3a", 0, 0, 0]], "relaxed_in": "r²SCAN", "starting_structure": "a calculated one from the Alexandria database"}, "values": {"mean_charges_e": {"Pt": -0.09, "Cu": 0.37}, "charges_of_unlike_sites_e": {"Pt1": -0.01, "Pt2": -0.18}, "mean_basin_volumes_Å3": {"Pt": 15.6, "Cu": 10.7}}, "ground_state": {"method": "r²SCAN", "program": "our DFT code", "energy_above_hull_meV_per_atom": 50, "magnetic_order": "none"}, "run_times": {"this_property": ["Our DFT code, r²SCAN single point with Bader charges (5 atoms, 1,568 k-points): 26 s on 4 vCPUs (Intel Xeon)."]}}